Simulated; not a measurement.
{"formula": "DyVO4", "space_group": "I4_1/a", "property": "phonon spectrum", "method": {"name": "harmonic phonons by finite displacements in r²SCAN", "program": "Our DFT code for the forces and phonopy 4.13 for the interpolation, with our own scripts for the force constants and sums", "known_error": "In our tests of r²SCAN on insulators without moments, the highest optical frequency at Γ, without any longitudinal shift, was typically 1.3% from the measured one (91 crystals) and the entropy at 298 K 1.2% (62), with nine in ten within about 6 and 4%, but one soft polar mode was 30% too low."}, "notes": ["The force constants are from frozen waves at 4 distinct wavevectors, on a superlattice that is at least 10 Å across.", "The LO–TO splitting is from Born charges and ε∞ found by perturbation theory in our DFT code with r²SCAN.", "The optical frequencies at Γ are without the shift of the longitudinal modes.", "The sums over the modes are given whether or not the crystal survives to each temperature, and leave out anharmonicity and thermal expansion.", "The sums also lack the part of the 4f electrons that are held in the core.", "An instability between the calculated wavevectors could be missed, as could a weak one to a uniform strain.", "The Debye temperature is that of a Debye spectrum with the same mean frequency, and can lie far from the usual one, which rests on the sound waves.", "The dispersion's lines are in the reciprocal axes of the conventional cell, and run from Γ up to the wave that doubles the primitive cell. A point with * is interpolated, which is least sure for the lowest branches, and can make a real mode imaginary. At ζ = 0 the longitudinal modes have their shift for that direction.", "Wavevectors q are in the reciprocal axes of the conventional cell.", "Our tests of these vibrations against measurement had no crystal with a partly filled 4f shell in the core.", "The remaining notes are on the crystal's structure and ground state.", "Dy is calculated as trivalent, with its 4f electrons held in the core, so their moment and levels are left out. Its PAW file is pslibrary's, regenerated with an added f projector that was set by agreement with VASP.", "The gap in r²SCAN is usually too narrow, but the 4f levels that are left out, above all Pr's and Tb's, can really lie inside a wide gap, and make the real one narrower still."], "values": {"has_imaginary_modes": false, "highest_frequency_cm-1": 921, "optical_frequencies_at_gamma_cm-1": [117, 117, 141, 162, 162, 180, 186, 204, 204, 224, 224, 250, 274, 317, 325, 325, 353, 366, 366, 377, 426, 441, 441, 482, 503, 739, 750, 750, 762, 762, 819, 833, 850], "highest_longitudinal_frequency_at_gamma_cm-1": 920, "frequencies_at_zone_boundary_cm-1": {"q = (0, 0, 1)": [77, 77, 92, 92, 141, 141, 163, 163, 175, 175, 179, 179, 232, 232, 267, 267, 291, 291, 368, 368, 392, 392, 410, 410, 443, 443, 477, 477, 737, 737, 775, 775, 835, 835, 860, 860], "q = (1/2, 0, 1/2)": [87, 100, 108, 119, 129, 158, 158, 166, 182, 187, 207, 219, 236, 244, 258, 278, 283, 321, 325, 351, 384, 392, 397, 405, 438, 457, 461, 478, 730, 736, 765, 772, 812, 841, 847, 913], "q = (1/2, 1/2, 0)": [93, 93, 104, 104, 131, 131, 172, 172, 211, 211, 219, 219, 228, 228, 258, 258, 304, 304, 334, 334, 379, 379, 424, 424, 428, 428, 472, 472, 748, 748, 773, 773, 836, 836, 854, 854]}, "dispersion_cm-1": {"(ζ, 0, 0)": {"ζ = 0": [0, 0, 0, 117, 117, 141, 162, 180, 186, 196, 204, 204, 224, 250, 266, 274, 317, 325, 325, 353, 366, 377, 392, 426, 441, 441, 482, 503, 739, 750, 762, 762, 819, 833, 850, 920], "ζ = 1/2*": [88, 89, 120, 120, 124, 154, 164, 171, 178, 181, 216, 228, 229, 233, 259, 280, 283, 308, 342, 352, 373, 398, 400, 412, 436, 451, 463, 477, 729, 737, 764, 779, 807, 840, 849, 913], "ζ = 1": [77, 77, 92, 92, 141, 141, 163, 163, 175, 175, 179, 179, 232, 232, 267, 267, 291, 291, 368, 368, 392, 392, 410, 410, 443, 443, 477, 477, 737, 737, 775, 775, 835, 835, 860, 860]}, "(ζ, ζ, 0)": {"ζ = 0": [0, 0, 0, 117, 117, 141, 162, 180, 186, 196, 204, 204, 224, 250, 266, 274, 317, 325, 325, 353, 366, 377, 392, 426, 441, 441, 482, 503, 739, 750, 762, 762, 819, 833, 850, 920], "ζ = 1/4*": [64, 73, 113, 119, 123, 134, 171, 174, 188, 196, 207, 219, 241, 259, 259, 269, 283, 316, 334, 339, 362, 385, 408, 420, 430, 448, 456, 493, 751, 756, 760, 778, 791, 843, 847, 905], "ζ = 1/2": [93, 93, 104, 104, 131, 131, 172, 172, 211, 211, 219, 219, 228, 228, 258, 258, 304, 304, 334, 334, 379, 379, 424, 424, 428, 428, 472, 472, 748, 748, 773, 773, 836, 836, 854, 854]}, "(0, 0, ζ)": {"ζ = 0": [0, 0, 0, 117, 117, 141, 162, 162, 186, 204, 204, 206, 224, 224, 250, 317, 320, 325, 325, 353, 366, 366, 377, 426, 441, 441, 496, 503, 750, 750, 762, 762, 819, 833, 850, 880], "ζ = 1/2*": [47, 47, 84, 109, 109, 147, 164, 164, 183, 186, 186, 189, 232, 232, 253, 298, 304, 304, 338, 375, 382, 382, 383, 420, 442, 442, 488, 492, 742, 742, 770, 770, 823, 842, 846, 875], "ζ = 1": [77, 77, 92, 92, 141, 141, 163, 163, 175, 175, 179, 179, 232, 232, 267, 267, 291, 291, 368, 368, 392, 392, 410, 410, 443, 443, 477, 477, 737, 737, 775, 775, 835, 835, 860, 860]}}, "density_of_states": {"bin_width_cm-1": 50, "percent_of_modes": [0, 5, 10, 12, 10, 8, 7, 8, 10, 7, 0, 0, 0, 0, 5, 7, 7, 3, 1]}, "mean_frequency_cm-1": 386, "mean_frequency_by_element_cm-1": {"Dy": 130, "V": 408, "O": 445}, "debye_temperature_of_the_mean_frequency_K": 741, "widest_gap_cm-1": 223, "branch_groups": [{"branches": 28, "range_cm-1": [0, 503], "kinetic_energy_percent": {"O": 64, "Dy": 21, "V": 15}}, {"branches": 8, "range_cm-1": [726, 921], "kinetic_energy_percent": {"O": 76, "V": 24}}], "zero_point_energy_meV_per_atom": 71.9, "vibrational_free_energy_meV_per_atom": {"50 K": 72, "100 K": 70, "200 K": 61, "298 K": 45, "600 K": -39, "1000 K": -205}, "vibrational_entropy_J_per_K_mol_atoms": {"50 K": 1.1, "100 K": 4.6, "200 K": 12.4, "298 K": 19.0, "600 K": 33.6, "1000 K": 45.6}, "isochoric_heat_capacity_J_per_K_mol_atoms": {"50 K": 2.7, "100 K": 7.8, "200 K": 14.7, "298 K": 18.4, "600 K": 22.7, "1000 K": 24.1}, "isochoric_specific_heat_at_298_K_J_per_g_K": 0.398, "mean_on_site_force_constant_N_per_m": {"Dy": 199, "V": 725, "O": 237}, "rms_displacement_along_one_axis_at_298_K_Å": {"Dy": 0.065, "V": 0.062, "O": 0.082}, "rms_displacement_along_one_axis_at_0_K_Å": {"Dy": 0.03, "V": 0.036, "O": 0.056}, "rms_displacement_by_axis_at_298_K_Å": {"Dy": {"c": 0.062, "perpendicular to c": 0.066}, "V": {"c": 0.069, "perpendicular to c": 0.058}, "O": {"c": 0.082, "perpendicular to c": 0.082}}}, "measured": ["Measured: highest zone-centre phonon 825 cm⁻¹ (Raman).", "Measured on DyVO4 (I41/amd): standard entropy 148.3 J/(mol K) (298.15 K, adiabatic calorimetry)."], "structure": {"origin_choice": 2, "cell": {"a": 5.02, "c": 11.179}, "sites": [["Dy", "4a", 0, 0.25, 0.125], ["V", "4b", 0, 0.25, 0.625], ["O", "16f", 0.145, 0.0039, 0.2945]], "relaxed_in": "r²SCAN", "starting_structure": "a calculated one from the Open Quantum Materials Database"}, "ground_state": {"method": "r²SCAN", "program": "our DFT code", "energy_above_hull_meV_per_atom": 22, "magnetic_order_without_4f_moments": "none"}, "notes_on_the_results": {"notes": ["The zone's boundary is listed only where a wave doubles the cell. The softest mode there has 73% of its kinetic energy on Dy, 13% on O and 13% on V, and moves the atoms mostly perpendicular to c. Dy moves furthest.", "The remaining notes are on the crystal's structure and ground state.", "The crystal lies 22 meV per atom above another structure of this formula, a measured one (COD 1526060) in space group I4_1/amd."]}, "run_times": {"this_property": ["Our DFT code, r²SCAN single point, 11 runs (12 atoms, 128 k-points): 13 to 31 s each on 4 vCPUs (Intel Xeon), summing to 5.1 min.", "Our DFT code, r²SCAN single point, 32 runs (24 atoms, 64 k-points): 11 to 33 s each on 16 vCPUs (Intel Xeon), summing to 9.7 min.", "Our DFT code, r²SCAN DFPT permittivity and Born charges with their ground state (12 atoms, 75 k-points): 37 s on 16 vCPUs (Intel Xeon).", "phonopy, phonon spectrum and thermal properties from given force constants (12 atoms): 16 s on 4 vCPUs (Intel Xeon).", "phonopy, phonon density of states from given force constants (12 atoms): 9 s on 4 vCPUs (Intel Xeon).", "phonopy, phonon dispersion from given force constants (12 atoms): 2 s on 4 vCPUs (Intel Xeon).", "Together these used 3.1 vCPU-hours."]}}